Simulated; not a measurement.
{"formula": "YInO3", "space_group": "P6_3cm", "property": "core-level shift in X-ray photoemission", "of": {"line": "O 1s", "reference": "IrO₂, in space group 136"}, "method": {"name": "r²SCAN without spin–orbit coupling, with a core electron taken out of one atom in a supercell of 90 atoms, and the valence electrons relaxed (ΔSCF). Our own script subtracts the reference crystal's result", "program": "VASP 6.6.1, with our DFT code and pydefect 0.10.1 for a charged supercell's images", "known_error": "In our tests on 16 lines of oxides with a gap, 11 shifts were 0.4 to 1.5 eV above the measured ones, by 1.1 on average, and the others, which were Ti's and those of the narrow-gap Bi₂O₂Se, were up to 0.8 below them."}, "notes": ["The hole leaves the supercell charged. The screening part includes a correction of +0.47 eV for its periodic images, with the electrons' permittivity of 4.0 to 4.1 that our DFT code gives in r²SCAN.", "Counted from the valence band's top, as the known error's measurements of such crystals are too, a shift tells as much of that top as of the atom's charge. Counted from the Fermi level, as most spectra are, the line would lie higher by up to that top's real distance from the conduction band. The top is r²SCAN's, whose error differs between kinds of state, so a small shift between two crystals with unlike tops may be the functional's.", "The sites of O are numbered as the structure lists them, and a value without a site is the mean over its atoms.", "A positive shift is a higher binding energy than the reference's. The initial-state part is from the level's depth in the ground state, and the screening part is positive where the hole is screened less well than in the reference. Satellites, vibrations and surfaces are left out.", "The level's depth is from the crystal's own cell, and the screening part from two runs of the supercell with the same settings, with the hole and without. There the hole's atom is a species of its own, and the others may have softer PAW files.", "The reference was calculated at its measured structure.", "The remaining notes are on the crystal's structure and ground state.", "The gap in r²SCAN is typically 20 to 30% too narrow, by our tests."], "caution": "The crystal's structure or ground state is in some doubt; see the notes after the results.", "values": {"binding_energy_from_the_valence_band_top_eV": 527.77, "binding_energy_shift_eV": -2.23, "initial_state_part_eV": -3.72, "screening_part_eV": 1.49, "binding_energy_from_the_valence_band_top_by_site_eV": {"O1": 528.37, "O2": 528.28, "O3": 527.48, "O4": 527.52}, "binding_energy_shift_by_site_eV": {"O1": -1.63, "O2": -1.72, "O3": -2.52, "O4": -2.48}, "initial_state_part_by_site_eV": {"O1": -3.05, "O2": -3.13, "O3": -4.08, "O4": -3.99}, "screening_part_by_site_eV": {"O1": 1.43, "O2": 1.41, "O3": 1.55, "O4": 1.51}, "counted_from": "the valence band's top", "reference_counted_from": "the Fermi level"}, "structure": {"cell": {"a": 6.288, "c": 12.27}, "sites": [["Y", "2a", 0, 0, 0], ["Y", "4b", "1/3", "2/3", 0.0356], ["In", "6c", 0.3334, 0, 0.2702], ["O", "2a", 0, 0, 0.3022], ["O", "4b", "1/3", "2/3", 0.2422], ["O", "6c", 0.3059, 0, 0.0991], ["O", "6c", 0.3622, 0, 0.4397]], "relaxed_in": "r²SCAN", "starting_structure": "a measured one from the Crystallography Open Database"}, "ground_state": {"method": "r²SCAN", "program": "our DFT code", "energy_above_hull_meV_per_atom": 4, "magnetic_order": "none"}, "notes_on_the_results": {"notes": ["The remaining notes are on the crystal's structure and ground state.", "Learned potentials relaxed some other structures of this formula and put them higher, and DFT didn't calculate them, so one may still be lower."]}, "run_times": {"this_property": ["Our DFT code, r²SCAN DFPT permittivity and Born charges with their ground state (30 atoms, 75 k-points, further k-points of its own for the field's response): 22 s on 16 vCPUs (AMD EPYC).", "pydefect, image-charge correction: 1 s on 4 vCPUs (AMD EPYC).", "Its runs, timed or not, include those on its reference."]}}